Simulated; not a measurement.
{"formula": "ScFe6In6", "space_group": "Immm", "property": "electric field gradients and quadrupole couplings", "method": {"name": "r²SCAN", "program": "dft", "known_error": "In our tests on 74 crystals, none a known magnet or with a U, 83 quadrupole couplings lay typically 10% from the measured ones, but small ones can be far off, and in four salts with nearly degenerate d orbitals Fe's Mössbauer splittings were mostly 1.6 to 3 times too large."}, "notes": ["The gradients are for atoms at rest. Vzz is the tensor's principal value of largest size. A coupling is the size of eQVzz/h, for the isotope's tabulated quadrupole moment Q (Stone, IAEA, INDC(NDS)-0833, 2021). A site's number counts its element's sites in the structure's order.", "Spin–orbit coupling is left out, which can move the gradients at and beside In. In our tests it moved some heavy elements' by next to nothing, and Bi's in Bi₂Se₃ by over half.", "The gradients are those of the magnetic state, whose order, uneven filling of the orbitals or slight distortion can give a site a gradient or an asymmetry that the structure's symmetry forbids. Where it makes a site's atoms differ, the largest is given. An NQR line leaves out the hyperfine field of that order, which would split it.", "The remaining notes are on the crystal's structure and ground state.", "r²SCAN puts the magnetic metals Cr, Fe and Co too low in energy beside many of their compounds, so one that has been made can seem unstable, most of all where that element is among its competing phases.", "r²SCAN can give a metal moments that are too large, or that the real one lacks, and can choose the wrong order."], "caution": "Some of these results are doubtful; see the notes after them.", "values": {"sites": {"Sc": {"Vzz_1e21_V_per_m2": -0.63, "asymmetry": 0.73, "isotope": "45Sc", "quadrupole_coupling_size_MHz": 3.36, "highest_NQR_line_MHz": 0.678}, "Fe1": {"Vzz_1e21_V_per_m2": -6.32, "asymmetry": 0.74}, "Fe2": {"Vzz_1e21_V_per_m2": -6.12, "asymmetry": 0.7}, "In1": {"Vzz_1e21_V_per_m2": -16.4, "asymmetry": 0.73, "Vzz_axis": "along c", "isotope": "115In", "quadrupole_coupling_size_MHz": 306, "highest_NQR_line_MHz": 48.7}, "In2": {"Vzz_1e21_V_per_m2": -15.9, "asymmetry": 0.74, "Vzz_axis": "along c", "isotope": "115In", "quadrupole_coupling_size_MHz": 297, "highest_NQR_line_MHz": 47.1}, "In3": {"Vzz_1e21_V_per_m2": 15.0, "asymmetry": 0.14, "Vzz_axis": "along c (towards a neighbouring Sc)", "isotope": "115In", "quadrupole_coupling_size_MHz": 280, "highest_NQR_line_MHz": 46.5}}}, "structure": {"cell": {"a": 5.28, "b": 9.117, "c": 9.284}, "sites": [["Sc", "2a", 0, 0, 0], ["Fe", "4j", 0.5, 0, 0.2424], ["Fe", "8k", 0.25, 0.25, 0.25], ["In", "4g", 0, 0.3384, 0], ["In", "4h", 0, 0.3264, 0.5], ["In", "4i", 0, 0, 0.3218]], "relaxed_in": "r²SCAN", "starting_structure": "a guess, made by putting other elements into another crystal's structure, and relaxing or resizing it with learned potentials"}, "ground_state": {"method": "r²SCAN", "program": "dft", "energy_above_hull_meV_per_atom": 87, "magnetic_order": "ferromagnetic"}, "notes_on_the_results": {"notes": ["By Löwdin's projections, In1's p orbital along the axis of Vzz holds 1.01 electrons, and the two across it 0.72 each on average; In2's p orbital along the axis of Vzz holds 1.03 electrons, and the two across it 0.78 each on average; In3's p orbital along the axis of Vzz holds 0.71 electrons, and the two across it 0.87 each on average. These counts move charge from anions to cations, so they compare only between sites with like neighbours, and to about 0.03 electron. In our tests such counts followed large changes of a gradient, but not always those of about 10%.", "At Sc, Fe1 and Fe2, a coarser mesh of k-points may change the gradient by up to a quarter, or by 0.04 × 10²¹ V/m² where it is small."]}, "run_times": {"this_property": ["r²SCAN single point with electric field gradients, 2 runs (13 atoms, spin-polarised): 68 s (384 k-points) and 2.4 min (864 k-points) on 16 vCPUs (Intel Xeon).", "r²SCAN single point (13 atoms, 384 k-points, spin-polarised): 86 s on 16 vCPUs (Intel Xeon).", "Together these used 79 vCPU-minutes."]}}